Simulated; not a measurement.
{"formula": "Y2MnRh4Ge3", "space_group": "P-4m2", "property": "plasma frequency and Fermi velocity", "method": {"name": "r²SCAN", "program": "The DFT code and BoltzTraP2 26.3.1", "known_error": "In our tests on 28 metals, its plasma frequencies missed the measured ones by 13% in the median and were mostly too high, most of all in the magnets Fe and FeSn, at 1.7 and 2.6 times the measured."}, "notes": ["BoltzTraP2 interpolated the bands from 1066 irreducible k-points. The sums over the Fermi surface are at 300 K, without spin–orbit coupling. The plasma frequency is Drude's, unscreened. All electrons are taken to have one mean free path λ, which isn't calculated. Correlations that make electrons heavier are left out.", "These are the figures of the magnetic order that is given, and can change much with that order.", "The remaining notes are on the crystal's structure and ground state.", "r²SCAN can give a metal moments that are too large, or that the real one lacks, and can choose the wrong order."], "structure": {"cell": {"a": 4.12, "c": 10.309}, "sites": [["Y", "2g", 0, 0.5, 0.2545], ["Mn", "1a", 0, 0, 0], ["Rh", "1c", 0.5, 0.5, 0.5], ["Rh", "1d", 0, 0, 0.5], ["Rh", "2g", 0, 0.5, 0.865], ["Ge", "1b", 0.5, 0.5, 0], ["Ge", "2g", 0, 0.5, 0.6307]], "relaxed_in": "r²SCAN", "starting_structure": "a calculated one from the Alexandria database"}, "values": {"plasma_frequency_eV": 2.18, "rms_fermi_velocity_1e5_m_per_s": 2.5, "resistivity_times_mean_free_path_1e-16_ohm_m2": 31.2, "lowest_plasma_frequency_eV": 1.67, "highest_plasma_frequency_eV": 2.4, "resistivity_times_mean_free_path_along_best_axis_1e-16_ohm_m2": 26.9, "resistivity_times_mean_free_path_along_worst_axis_1e-16_ohm_m2": 45.8}, "ground_state": {"method": "r²SCAN", "program": "dft", "energy_above_hull_meV_per_atom": 29, "magnetic_order": "antiferromagnetic"}, "notes_on_the_results": {"notes": ["The plasma frequency is 2.40 eV in the ab plane and 1.67 along c, with a root mean square of 2.18. On their own k-mesh, these sums have 0.51 states per eV and atom at the Fermi level.", "The resistivity times λ is 26.9 × 10⁻¹⁶ Ω m² in the ab plane and 45.8 along c, with a harmonic mean of 31.2."]}, "run_times": {"this_property": ["r²SCAN single point with band energies, 12 runs (20 atoms, 243 k-points, spin-polarised): from 39 s (bands at 30 k-points) to 3.9 min (bands at 320 k-points) on 16 vCPUs (AMD EPYC), summing to 30 min.", "BoltzTraP2, band interpolation and Boltzmann transport, 5 runs (20 atoms, 18 bands): from 3 s (65 irreducible k-points) to 12 s (1,066 irreducible k-points) on 4 vCPUs (Intel Xeon), summing to 28 s.", "Together these used 8.1 vCPU-hours."]}}